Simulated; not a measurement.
{"formula": "BaMg2Pt2", "space_group": "I4/mmm", "property": "surface energy and work function", "of": {"face": "(0 0 1)", "termination": "half a plane of Ba, with Pt at 1.37 Å beneath it as cut"}, "method": {"name": "r²SCAN on a slab", "program": "dft", "known_error": "In our r²SCAN tests, work functions were 0.2 eV too low on average and up to 0.7 (37 faces of 16 crystals), and five elements' mean surface energies within 21% of measurement; compounds' are untested."}, "notes": ["The surface stress is rough: in our test on one face of a metal, it went from 0.8 to 1.9 N/m with the mesh and the thickness.", "The cut leaves half of one plane on each side, and a face that ends in a whole plane can have very different values.", "The cut breaks 21.0 Ba–Mg (3.70 Å), 21.0 Ba–Pt (3.38 Å) and 5.2 Pt–Pt (2.74 Å) bonds per nm², for the two new faces together.", "The slab is bare and stoichiometric. A learned potential (PET-OMat) chose its cut and starting positions, from which r²SCAN relaxed it. A reconstruction may have been missed, and no other thickness was tried.", "The values leave out spin–orbit coupling."], "values": {"surface_energy_J_per_m2": 1.03, "work_function_eV": 2.01, "tensile_surface_stress_averaged_over_directions_N_per_m": 0.0, "outer_atoms_move_out_from_slab_middle_A": {"Ba": -0.21}}, "structure": {"cell": {"a": 4.367, "c": 11.923}, "sites": [["Ba", "2a", 0, 0, 0], ["Mg", "4d", 0, 0.5, 0.25], ["Pt", "4e", 0, 0, 0.385]], "relaxed_in": "r²SCAN", "starting_structure": "a calculated one from the Open Quantum Materials Database", "slab": {"atoms": 30, "thickness_A": 17.9, "surface_cell": {"a": 4.37, "b": 8.73, "gamma": 90.0}}}, "ground_state": {"method": "r²SCAN", "program": "dft", "energy_above_hull_meV_per_atom": 0, "magnetic_order": "none"}, "notes_on_the_results": {"notes": ["Another cut of this face gives 1.05 J/m², as the mean of its two sides."]}, "run_times": {"this_property": ["The learned potential PET-OMat, first guess at the structure, which DFT may not use (5 atoms): 9 s on 4 vCPUs (AMD EPYC).", "The learned potential PET-OMat, screening and relaxations of candidate slabs, 3 runs (at most 112 atoms): from 29 s (1 face) to 2.5 min (12 faces) on 16 vCPUs, summing to 3.5 min.", "r²SCAN relaxation in a fixed cell, 5 runs (cell with vacuum): from 11 s (15 atoms, 81 k-points, 4 steps) to 59 s (40 atoms, 30 k-points, 5 steps) on 16 vCPUs, summing to 2.8 min.", "r²SCAN single point, 7 runs: from 15 s (15 atoms, 169 k-points, cell with vacuum) to 64 s (25 atoms, 78 k-points, cell with vacuum) on 16 vCPUs, summing to 5.5 min.", "r²SCAN single point, 3 runs (5 atoms): from 35 s (1,794 k-points) to 82 s (2,704 k-points) on 4 vCPUs, summing to 2.9 min.", "Together these used 3.3 vCPU-hours.", "These runs were for 5 cuts of its faces together."]}}